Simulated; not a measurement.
{"material": "amorphous Ta₀.₉Ti₀.₁O₂.₄₅ on GaN", "family": "amorphous insulators on GaN and silicon carbide", "design": {"channel": "GaN", "host": "Ta", "guest": "Ti", "share": 0.1, "nitrogen": 0}, "what": "one periodic stack of amorphous Ta₀.₉Ti₀.₁O₂.₄₅ and GaN(0001), with two interfaces", "formula": "Ga120Ta26Ti3H18N120O80", "method": "Quenched from the melt with the learned potential PET-MAD, and partly relaxed in r²SCAN with the channel's inner planes held. The barriers use this stack's line-up, HSE06 edges for the channel, and dielectric-dependent PBE0 edges for the vibrating glass. The channel is two mirrored halves, whose backs are capped with hydrogen and face each other across a gap.", "check_against_measurements": {"summary": "Barriers for holes were compared with 18 photoemission values from three groups, mostly of simple oxides on GaN. A change of insulator within one group's values was 0.63 eV off, against 1.03 eV for predicting no change, but among the metal oxides alone it was hardly better than predicting no change. Barriers for electrons failed the same check (1.6 eV off, no better than no change), and oxynitrides, the interface's own dipole and the other properties are unchecked.", "properties": {"barrier for holes": {"bar": "missed, with an error in a change of 0.63 eV, where 0.5 was allowed and predicting no change gives 1.03", "least_change_taken_as_resolved": "0.65 eV"}}, "failed": {"barrier for electrons": "an error in a change of 1.63 eV, against a bar of 0.50 and 1.60 for predicting no change"}}, "known_limit": "Against 12 measured cases on GaN and SiC, ten of this method's conduction edges were within about 0.8 eV, as often high as low. MgO's was about 3 eV too low, and that of an oxide of Al and Ti 1.5 eV too high. So a change in the barrier for electrons between insulators was no better than predicting none.", "caveats": ["By our own rule, a cell is partly crystallised if its cations' strongest Bragg peak is over half a perfect crystal's. Glassy ones have 0.15 to 0.4 of it, and some lie between.", "The hybrid's gaps of these glasses can miss those of real films by about 2 eV either way. Silica's is 9.9 eV against a measured 8.9 (Afanas'ev and Stesmans, 2000), and MgO's barriers on GaN are 2.3 eV for holes and 0.1 for electrons, against a measured 1.2 and 2.8 (Supardan and colleagues, 2019)."], "against_photoemission": "This very pair wasn't compared. In the check's Ta₂O₅ on GaN, the insulator's conduction edge over the channel's valence edge is 0.78 eV above one group's measured value, and the barrier for holes is 0.44 eV above one group's measured value. This design may miss by another amount.", "quench_ps": 13.8, "partly_crystallised": false, "strongest_bragg_peak_of_the_cations": 0.329, "barriers_ev": {"electrons": 0.999, "holes": 1.327}, "r2scan_gap_at_one_k_point_ev": 2.392, "largest_force_left_ev_angstrom": 0.049, "structure_from_learned_potential": {"lattice_angstrom": [[9.567, 5.524, 0.0], [-9.567, 5.524, 0.0], [0.0, 0.0, 45.734]], "sites_fractional": [["Ga", 0.0009, 0.5082, 0.6149], ["Ga", 0.1684, 0.8353, 0.6142], ["Ga", 0.0019, 0.004, 0.6127], ["Ga", 0.166, 0.3381, 0.6128], ["Ga", 0.3384, 0.6695, 0.6109], ["Ga", 0.3399, 0.1734, 0.6156], ["Ga", 0.4986, 0.5024, 0.6162], ["Ga", 0.6684, 0.8375, 0.6123], ["Ga", 0.5005, 0.0014, 0.6128], ["Ga", 0.6742, 0.336, 0.6146], ["Ga", 0.8296, 0.668, 0.6112], ["Ga", 0.8305, 0.1674, 0.6119], ["N", 0.1697, 0.669, 0.5995], ["N", 0.3338, 0.0046, 0.6004], ["N", 0.1714, 0.1714, 0.6006], ["N", 0.3351, 0.5007, 0.5985], ["N", 0.5026, 0.8373, 0.5979], ["N", 0.5071, 0.3394, 0.6012], ["N", 0.6612, 0.668, 0.5992], ["N", 0.8353, 0.003, 0.5982], ["N", 0.6647, 0.1684, 0.5988], ["N", 0.8348, 0.5024, 0.5986], ["N", 0.001, 0.8357, 0.5999], ["N", 0.9972, 0.3379, 0.6001], ["Ga", 0.1665, 0.6665, 0.5569], ["Ga", 0.3334, 0.0009, 0.5574], ["Ga", 0.1681, 0.1676, 0.5573], ["Ga", 0.3344, 0.5, 0.5565], ["Ga", 0.5006, 0.8341, 0.556], ["Ga", 0.5015, 0.3347, 0.558], ["Ga", 0.6646, 0.6661, 0.5568], ["Ga", 0.8334, 0.0002, 0.5562], ["Ga", 0.6662, 0.1672, 0.5566], ["Ga", 0.8334, 0.4994, 0.5566], ["Ga", 0.0004, 0.8336, 0.5569], ["Ga", 0.9997, 0.3346, 0.5571], ["N", 0.0, 0.5, 0.5427], ["N", 0.1667, 0.8333, 0.5427], ["N", 0.0, 0.0, 0.5427], ["N", 0.1667, 0.3333, 0.5427], ["N", 0.3333, 0.6667, 0.5427], ["N", 0.3333, 0.1667, 0.5427], ["N", 0.5, 0.5, 0.5427], ["N", 0.6667, 0.8333, 0.5427], ["N", 0.5, 0.0, 0.5427], ["N", 0.6667, 0.3333, 0.5427], ["N", 0.8333, 0.6667, 0.5427], ["N", 0.8333, 0.1667, 0.5427], ["Ga", 0.0, 0.5, 0.4999], ["Ga", 0.1667, 0.8333, 0.4999], ["Ga", 0.0, 0.0, 0.4999], ["Ga", 0.1667, 0.3333, 0.4999], ["Ga", 0.3333, 0.6667, 0.4999], ["Ga", 0.3333, 0.1667, 0.4999], ["Ga", 0.5, 0.5, 0.4999], ["Ga", 0.6667, 0.8333, 0.4999], ["Ga", 0.5, 0.0, 0.4999], ["Ga", 0.6667, 0.3333, 0.4999], ["Ga", 0.8333, 0.6667, 0.4999], ["Ga", 0.8333, 0.1667, 0.4999], ["N", 0.1667, 0.6667, 0.4859], ["N", 0.3333, 1.0, 0.4859], ["N", 0.1667, 0.1667, 0.4859], ["N", 0.3333, 0.5, 0.4859], ["N", 0.5, 0.8333, 0.4859], ["N", 0.5, 0.3333, 0.4859], ["N", 0.6667, 0.6667, 0.4859], ["N", 0.8333, 1.0, 0.4859], ["N", 0.6667, 0.1667, 0.4859], ["N", 0.8333, 0.5, 0.4859], ["N", 0.0, 0.8333, 0.4859], ["N", 1.0, 0.3333, 0.4859], ["Ga", 0.1667, 0.6667, 0.4431], ["Ga", 0.3333, 1.0, 0.4431], ["Ga", 0.1667, 0.1667, 0.4431], ["Ga", 0.3333, 0.5, 0.4431], ["Ga", 0.5, 0.8333, 0.4431], ["Ga", 0.5, 0.3333, 0.4431], ["Ga", 0.6667, 0.6667, 0.4431], ["Ga", 0.8333, 1.0, 0.4431], ["Ga", 0.6667, 0.1667, 0.4431], ["Ga", 0.8333, 0.5, 0.4431], ["Ga", 0.0, 0.8333, 0.4431], ["Ga", 1.0, 0.3333, 0.4431], ["N", 0.0, 0.5, 0.4291], ["N", 0.1667, 0.8333, 0.4291], ["N", 0.0, 0.0, 0.4291], ["N", 0.1667, 0.3333, 0.4291], ["N", 0.3333, 0.6667, 0.4291], ["N", 0.3333, 0.1667, 0.4291], ["N", 0.5, 0.5, 0.4291], ["N", 0.6667, 0.8333, 0.4291], ["N", 0.5, 0.0, 0.4291], ["N", 0.6667, 0.3333, 0.4291], ["N", 0.8333, 0.6667, 0.4291], ["N", 0.8333, 0.1667, 0.4291], ["Ga", 0.0, 0.5, 0.3863], ["Ga", 0.1667, 0.8333, 0.3863], ["Ga", 0.0, 0.0, 0.3863], ["Ga", 0.1667, 0.3333, 0.3863], ["Ga", 0.3333, 0.6667, 0.3863], ["Ga", 0.3333, 0.1667, 0.3863], ["Ga", 0.5, 0.5, 0.3863], ["Ga", 0.6667, 0.8333, 0.3863], ["Ga", 0.5, 0.0, 0.3863], ["Ga", 0.6667, 0.3333, 0.3863], ["Ga", 0.8333, 0.6667, 0.3863], ["Ga", 0.8333, 0.1667, 0.3863], ["N", 0.1667, 0.6667, 0.3723], ["N", 0.3333, 1.0, 0.3723], ["N", 0.1667, 0.1667, 0.3723], ["N", 0.3333, 0.5, 0.3723], ["N", 0.5, 0.8333, 0.3723], ["N", 0.5, 0.3333, 0.3723], ["N", 0.6667, 0.6667, 0.3723], ["N", 0.8333, 1.0, 0.3723], ["N", 0.6667, 0.1667, 0.3723], ["N", 0.8333, 0.5, 0.3723], ["N", 0.0, 0.8333, 0.3723], ["N", 1.0, 0.3333, 0.3723], ["H", 0.3333, 1.0, 0.35], ["H", 0.1667, 0.1667, 0.35], ["H", 0.3333, 0.5, 0.35], ["H", 0.5, 0.8333, 0.35], ["H", 0.6667, 0.6667, 0.35], ["H", 0.6667, 0.1667, 0.35], ["H", 0.8333, 0.5, 0.35], ["H", 0.0, 0.8333, 0.35], ["H", 1.0, 0.3333, 0.35], ["Ga", 0.0044, 0.5021, 0.0015], ["Ga", 0.1731, 0.8348, 0.9999], ["Ga", 0.0027, 0.0021, 0.9993], ["Ga", 0.1718, 0.3333, 0.9989], ["Ga", 0.3401, 0.6671, 0.0003], ["Ga", 0.336, 0.1671, 0.0009], ["Ga", 0.5027, 0.4977, 0.9988], ["Ga", 0.6685, 0.8308, 0.0005], ["Ga", 0.5039, 0.9983, 0.0013], ["Ga", 0.6734, 0.3353, 0.0017], ["Ga", 0.8397, 0.667, 0.002], ["Ga", 0.8402, 0.1704, 0.9993], ["N", 0.173, 0.6684, 0.0142], ["N", 0.337, 0.0015, 0.014], ["N", 0.1688, 0.1665, 0.0142], ["N", 0.3373, 0.4986, 0.0135], ["N", 0.5047, 0.8326, 0.0152], ["N", 0.5048, 0.334, 0.0137], ["N", 0.6694, 0.6631, 0.0138], ["N", 0.8345, 0.0005, 0.0131], ["N", 0.6715, 0.1657, 0.0138], ["N", 0.8381, 0.5008, 0.0159], ["N", 0.0073, 0.839, 0.0138], ["N", 0.0063, 0.3349, 0.014], ["Ga", 0.1678, 0.6671, 0.0567], ["Ga", 0.3335, 0.0001, 0.0568], ["Ga", 0.1666, 0.1667, 0.0566], ["Ga", 0.3337, 0.4995, 0.0563], ["Ga", 0.5006, 0.8329, 0.0572], ["Ga", 0.5007, 0.334, 0.0566], ["Ga", 0.6665, 0.6657, 0.0566], ["Ga", 0.8335, 0.0002, 0.0563], ["Ga", 0.6676, 0.1662, 0.0567], ["Ga", 0.8341, 0.5002, 0.0577], ["Ga", 0.0017, 0.835, 0.0566], ["Ga", 0.0011, 0.3334, 0.0566], ["N", 0.0, 0.5, 0.0708], ["N", 0.1667, 0.8333, 0.0708], ["N", 0.0, 0.0, 0.0708], ["N", 0.1667, 0.3333, 0.0708], ["N", 0.3333, 0.6667, 0.0708], ["N", 0.3333, 0.1667, 0.0708], ["N", 0.5, 0.5, 0.0708], ["N", 0.6667, 0.8333, 0.0708], ["N", 0.5, 0.0, 0.0708], ["N", 0.6667, 0.3333, 0.0708], ["N", 0.8333, 0.6667, 0.0708], ["N", 0.8333, 0.1667, 0.0708], ["Ga", 0.0, 0.5, 0.1136], ["Ga", 0.1667, 0.8333, 0.1136], ["Ga", 0.0, 0.0, 0.1136], ["Ga", 0.1667, 0.3333, 0.1136], ["Ga", 0.3333, 0.6667, 0.1136], ["Ga", 0.3333, 0.1667, 0.1136], ["Ga", 0.5, 0.5, 0.1136], ["Ga", 0.6667, 0.8333, 0.1136], ["Ga", 0.5, 0.0, 0.1136], ["Ga", 0.6667, 0.3333, 0.1136], ["Ga", 0.8333, 0.6667, 0.1136], ["Ga", 0.8333, 0.1667, 0.1136], ["N", 0.1667, 0.6667, 0.1276], ["N", 0.3333, 1.0, 0.1276], ["N", 0.1667, 0.1667, 0.1276], ["N", 0.3333, 0.5, 0.1276], ["N", 0.5, 0.8333, 0.1276], ["N", 0.5, 0.3333, 0.1276], ["N", 0.6667, 0.6667, 0.1276], ["N", 0.8333, 1.0, 0.1276], ["N", 0.6667, 0.1667, 0.1276], ["N", 0.8333, 0.5, 0.1276], ["N", 0.0, 0.8333, 0.1276], ["N", 1.0, 0.3333, 0.1276], ["Ga", 0.1667, 0.6667, 0.1704], ["Ga", 0.3333, 1.0, 0.1704], ["Ga", 0.1667, 0.1667, 0.1704], ["Ga", 0.3333, 0.5, 0.1704], ["Ga", 0.5, 0.8333, 0.1704], ["Ga", 0.5, 0.3333, 0.1704], ["Ga", 0.6667, 0.6667, 0.1704], ["Ga", 0.8333, 1.0, 0.1704], ["Ga", 0.6667, 0.1667, 0.1704], ["Ga", 0.8333, 0.5, 0.1704], ["Ga", 0.0, 0.8333, 0.1704], ["Ga", 1.0, 0.3333, 0.1704], ["N", 0.0, 0.5, 0.1844], ["N", 0.1667, 0.8333, 0.1844], ["N", 0.0, 0.0, 0.1844], ["N", 0.1667, 0.3333, 0.1844], ["N", 0.3333, 0.6667, 0.1844], ["N", 0.3333, 0.1667, 0.1844], ["N", 0.5, 0.5, 0.1844], ["N", 0.6667, 0.8333, 0.1844], ["N", 0.5, 0.0, 0.1844], ["N", 0.6667, 0.3333, 0.1844], ["N", 0.8333, 0.6667, 0.1844], ["N", 0.8333, 0.1667, 0.1844], ["Ga", 0.0, 0.5, 0.2272], ["Ga", 0.1667, 0.8333, 0.2272], ["Ga", 0.0, 0.0, 0.2272], ["Ga", 0.1667, 0.3333, 0.2272], ["Ga", 0.3333, 0.6667, 0.2272], ["Ga", 0.3333, 0.1667, 0.2272], ["Ga", 0.5, 0.5, 0.2272], ["Ga", 0.6667, 0.8333, 0.2272], ["Ga", 0.5, 0.0, 0.2272], ["Ga", 0.6667, 0.3333, 0.2272], ["Ga", 0.8333, 0.6667, 0.2272], ["Ga", 0.8333, 0.1667, 0.2272], ["N", 0.1667, 0.6667, 0.2412], ["N", 0.3333, 1.0, 0.2412], ["N", 0.1667, 0.1667, 0.2412], ["N", 0.3333, 0.5, 0.2412], ["N", 0.5, 0.8333, 0.2412], ["N", 0.5, 0.3333, 0.2412], ["N", 0.6667, 0.6667, 0.2412], ["N", 0.8333, 1.0, 0.2412], ["N", 0.6667, 0.1667, 0.2412], ["N", 0.8333, 0.5, 0.2412], ["N", 0.0, 0.8333, 0.2412], ["N", 1.0, 0.3333, 0.2412], ["H", 0.3333, 1.0, 0.2635], ["H", 0.1667, 0.1667, 0.2635], ["H", 0.3333, 0.5, 0.2635], ["H", 0.5, 0.8333, 0.2635], ["H", 0.6667, 0.6667, 0.2635], ["H", 0.6667, 0.1667, 0.2635], ["H", 0.8333, 0.5, 0.2635], ["H", 0.0, 0.8333, 0.2635], ["H", 1.0, 0.3333, 0.2635], ["Ta", 0.7615, 0.4263, 0.8363], ["O", 0.7804, 0.6295, 0.6494], ["O", 0.8106, 0.3232, 0.8076], ["O", 0.1746, 0.825, 0.6537], ["O", 0.6972, 0.2275, 0.9107], ["Ta", 0.7755, 0.236, 0.6872], ["O", 0.4621, 0.2666, 0.907], ["O", 0.9456, 0.5046, 0.8494], ["O", 0.8793, 0.2107, 0.9581], ["Ta", 0.2975, 0.5071, 0.6781], ["O", 0.9908, 0.0295, 0.9593], ["O", 0.8923, 0.5862, 0.7601], ["O", 0.8074, 0.1419, 0.6518], ["O", 0.4822, 0.4861, 0.9566], ["O", 0.2901, 0.4451, 0.8101], ["O", 0.4806, 0.9656, 0.9621], ["O", 0.6442, 0.9223, 0.704], ["O", 0.7099, 0.5137, 0.8058], ["O", 0.505, 0.7481, 0.8119], ["O", 0.865, 0.9047, 0.7082], ["O", 0.0248, 0.236, 0.7984], ["Ti", 0.5014, 0.8416, 0.6739], ["O", 0.7226, 0.3357, 0.6548], ["O", 0.1856, 0.8148, 0.9587], ["Ta", 0.3281, 0.052, 0.8185], ["O", 0.7324, 0.5519, 0.8626], ["O", 0.7082, 0.3419, 0.9625], ["O", 0.6541, 0.7918, 0.9611], ["O", 0.8706, 0.0727, 0.9041], ["O", 0.7836, 0.8563, 0.8628], ["Ta", 0.7945, 0.0327, 0.8654], ["Ta", 0.3499, 0.3072, 0.9318], ["Ta", 0.8195, 0.5334, 0.6775], ["O", 0.4092, 0.1931, 0.7178], ["Ta", 0.7281, 0.873, 0.7375], ["O", 0.1852, 0.8694, 0.8174], ["Ti", 0.5778, 0.9391, 0.7975], ["O", 0.1698, 0.3801, 0.6513], ["O", 0.9755, 0.1603, 0.8517], ["Ta", 0.8241, 0.724, 0.8811], ["O", 0.9956, 0.5083, 0.9613], ["Ta", 0.0985, 0.6893, 0.8398], ["O", 0.6495, 0.1094, 0.7706], ["Ta", 0.1939, 0.5102, 0.8951], ["O", 0.1759, 0.2, 0.9115], ["O", 0.7448, 0.0439, 0.818], ["Ta", 0.8458, 0.2041, 0.7842], ["O", 0.272, 0.5968, 0.7616], ["Ta", 0.5044, 0.1447, 0.7459], ["O", 0.2153, 0.6591, 0.8634], ["Ta", 0.0432, 0.5587, 0.7621], ["O", 0.5101, 0.5195, 0.7708], ["Ta", 0.6938, 0.5312, 0.7658], ["O", 0.2273, 0.1616, 0.825], ["O", 0.6339, 0.4539, 0.6959], ["O", 0.5346, 0.8036, 0.7583], ["O", 0.5137, 0.9783, 0.6522], ["Ta", 0.8379, 0.3491, 0.9363], ["Ta", 0.5311, 0.6681, 0.9341], ["O", 0.1764, 0.315, 0.9586], ["Ta", 0.3587, 0.7603, 0.732], ["O", 0.9648, 0.6867, 0.6971], ["O", 0.1893, 0.4046, 0.8622], ["Ta", 0.4092, 0.595, 0.7872], ["Ta", 0.5264, 0.1395, 0.8881], ["O", 0.6785, 0.855, 0.6532], ["O", 0.9641, 0.7823, 0.9106], ["O", 0.9831, 0.0157, 0.6524], ["O", 0.8685, 0.4103, 0.7032], ["O", 0.4067, 0.9427, 0.7464], ["O", 0.8849, 0.6777, 0.9635], ["O", 0.3161, 0.3754, 0.7032], ["O", 0.3397, 0.1888, 0.9608], ["O", 0.6318, 0.3532, 0.7524], ["O", 0.4559, 0.4769, 0.6563], ["O", 0.9542, 0.3613, 0.7579], ["O", 0.8224, 0.0227, 0.7619], ["O", 0.3846, 0.0857, 0.8571], ["O", 0.7383, 0.7154, 0.7504], ["O", 0.3386, 0.828, 0.6946], ["O", 0.9897, 0.5549, 0.6539], ["O", 0.3693, 0.6791, 0.9603], ["Ta", 0.0084, 0.6741, 0.937], ["O", 0.6316, 0.0399, 0.8723], ["O", 0.8873, 0.5122, 0.9133], ["Ta", 0.1456, 0.2729, 0.8301], ["O", 0.4364, 0.6717, 0.7066], ["O", 0.4579, 0.9749, 0.8136], ["O", 0.1818, 0.6635, 0.9176], ["O", 0.8881, 0.1613, 0.701], ["Ta", 0.0151, 0.1699, 0.9342], ["Ta", 0.8405, 0.9987, 0.6759], ["O", 0.6227, 0.1543, 0.7114], ["O", 0.1696, 0.5547, 0.6926], ["O", 0.3953, 0.9742, 0.9076], ["Ta", 0.3613, 0.8312, 0.9356], ["O", 0.0914, 0.6089, 0.8009], ["O", 0.3432, 0.4981, 0.9127], ["O", 0.033, 0.3662, 0.9131], ["O", 0.988, 0.7574, 0.8561], ["O", 0.6671, 0.6701, 0.9084], ["O", 0.3807, 0.6769, 0.6508], ["Ta", 0.4421, 0.3269, 0.6866], ["O", 0.156, 0.7016, 0.7349], ["Ti", 0.128, 0.7021, 0.6824], ["O", 0.4776, 0.7815, 0.9123], ["O", 0.4084, 0.1445, 0.782], ["O", 0.3768, 0.2011, 0.6555], ["O", 0.633, 0.2735, 0.8553]]}, "structure_after_r2scan": {"lattice_angstrom": [[9.567, 5.524, 0.0], [-9.567, 5.524, 0.0], [0.0, 0.0, 45.734]], "sites_fractional": [["Ga", 0.0004, 0.5062, 0.6149], ["Ga", 0.1672, 0.8343, 0.6136], ["Ga", 0.0006, 0.0027, 0.6133], ["Ga", 0.1652, 0.3375, 0.6133], ["Ga", 0.3377, 0.6677, 0.6109], ["Ga", 0.3391, 0.1718, 0.6154], ["Ga", 0.4983, 0.5003, 0.6164], ["Ga", 0.6672, 0.836, 0.6124], ["Ga", 0.4996, 0.0008, 0.6125], ["Ga", 0.6734, 0.3343, 0.6147], ["Ga", 0.8282, 0.6653, 0.6112], ["Ga", 0.8292, 0.1654, 0.6125], ["N", 0.169, 0.6677, 0.5996], ["N", 0.3328, 0.0033, 0.6002], ["N", 0.1702, 0.1704, 0.601], ["N", 0.3347, 0.4991, 0.5988], ["N", 0.5018, 0.8363, 0.5981], ["N", 0.5067, 0.3381, 0.6012], ["N", 0.6604, 0.6667, 0.5994], ["N", 0.8346, 0.0019, 0.5985], ["N", 0.6646, 0.1674, 0.5989], ["N", 0.8346, 0.5005, 0.5987], ["N", 0.9989, 0.8343, 0.6001], ["N", 0.9964, 0.3359, 0.6003], ["Ga", 0.1664, 0.6663, 0.5569], ["Ga", 0.3334, 0.0009, 0.5572], ["Ga", 0.1678, 0.1675, 0.5575], ["Ga", 0.3343, 0.4996, 0.5567], ["Ga", 0.5006, 0.834, 0.5561], ["Ga", 0.5016, 0.3347, 0.5579], ["Ga", 0.6645, 0.666, 0.5568], ["Ga", 0.8334, 0.0002, 0.5564], ["Ga", 0.6663, 0.1672, 0.5566], ["Ga", 0.8334, 0.4992, 0.5566], ["Ga", 0.9999, 0.8336, 0.5569], ["Ga", 0.9995, 0.3342, 0.5573], ["N", 0.0, 0.5, 0.5427], ["N", 0.1667, 0.8333, 0.5427], ["N", 0.0, 0.0, 0.5427], ["N", 0.1667, 0.3333, 0.5427], ["N", 0.3333, 0.6667, 0.5427], ["N", 0.3333, 0.1667, 0.5427], ["N", 0.5, 0.5, 0.5427], ["N", 0.6667, 0.8333, 0.5427], ["N", 0.5, 0.0, 0.5427], ["N", 0.6667, 0.3333, 0.5427], ["N", 0.8333, 0.6667, 0.5427], ["N", 0.8333, 0.1667, 0.5427], ["Ga", 0.0, 0.5, 0.4999], ["Ga", 0.1667, 0.8333, 0.4999], ["Ga", 0.0, 0.0, 0.4999], ["Ga", 0.1667, 0.3333, 0.4999], ["Ga", 0.3333, 0.6667, 0.4999], ["Ga", 0.3333, 0.1667, 0.4999], ["Ga", 0.5, 0.5, 0.4999], ["Ga", 0.6667, 0.8333, 0.4999], ["Ga", 0.5, 0.0, 0.4999], ["Ga", 0.6667, 0.3333, 0.4999], ["Ga", 0.8333, 0.6667, 0.4999], ["Ga", 0.8333, 0.1667, 0.4999], ["N", 0.1667, 0.6667, 0.4859], ["N", 0.3333, 1.0, 0.4859], ["N", 0.1667, 0.1667, 0.4859], ["N", 0.3333, 0.5, 0.4859], ["N", 0.5, 0.8333, 0.4859], ["N", 0.5, 0.3333, 0.4859], ["N", 0.6667, 0.6667, 0.4859], ["N", 0.8333, 1.0, 0.4859], ["N", 0.6667, 0.1667, 0.4859], ["N", 0.8333, 0.5, 0.4859], ["N", 0.0, 0.8333, 0.4859], ["N", 1.0, 0.3333, 0.4859], ["Ga", 0.1667, 0.6667, 0.4431], ["Ga", 0.3333, 1.0, 0.4431], ["Ga", 0.1667, 0.1667, 0.4431], ["Ga", 0.3333, 0.5, 0.4431], ["Ga", 0.5, 0.8333, 0.4431], ["Ga", 0.5, 0.3333, 0.4431], ["Ga", 0.6667, 0.6667, 0.4431], ["Ga", 0.8333, 1.0, 0.4431], ["Ga", 0.6667, 0.1667, 0.4431], ["Ga", 0.8333, 0.5, 0.4431], ["Ga", 0.0, 0.8333, 0.4431], ["Ga", 1.0, 0.3333, 0.4431], ["N", 0.0, 0.5, 0.4291], ["N", 0.1667, 0.8333, 0.4291], ["N", 0.0, 0.0, 0.4291], ["N", 0.1667, 0.3333, 0.4291], ["N", 0.3333, 0.6667, 0.4291], ["N", 0.3333, 0.1667, 0.4291], ["N", 0.5, 0.5, 0.4291], ["N", 0.6667, 0.8333, 0.4291], ["N", 0.5, 0.0, 0.4291], ["N", 0.6667, 0.3333, 0.4291], ["N", 0.8333, 0.6667, 0.4291], ["N", 0.8333, 0.1667, 0.4291], ["Ga", 0.0, 0.5, 0.3863], ["Ga", 0.1667, 0.8333, 0.3863], ["Ga", 0.0, 0.0, 0.3863], ["Ga", 0.1667, 0.3333, 0.3863], ["Ga", 0.3333, 0.6667, 0.3863], ["Ga", 0.3333, 0.1667, 0.3863], ["Ga", 0.5, 0.5, 0.3863], ["Ga", 0.6667, 0.8333, 0.3863], ["Ga", 0.5, 0.0, 0.3863], ["Ga", 0.6667, 0.3333, 0.3863], ["Ga", 0.8333, 0.6667, 0.3863], ["Ga", 0.8333, 0.1667, 0.3863], ["N", 0.1667, 0.6667, 0.3723], ["N", 0.3333, 1.0, 0.3723], ["N", 0.1667, 0.1667, 0.3723], ["N", 0.3333, 0.5, 0.3723], ["N", 0.5, 0.8333, 0.3723], ["N", 0.5, 0.3333, 0.3723], ["N", 0.6667, 0.6667, 0.3723], ["N", 0.8333, 1.0, 0.3723], ["N", 0.6667, 0.1667, 0.3723], ["N", 0.8333, 0.5, 0.3723], ["N", 0.0, 0.8333, 0.3723], ["N", 1.0, 0.3333, 0.3723], ["H", 0.3333, 1.0, 0.35], ["H", 0.1667, 0.1667, 0.35], ["H", 0.3333, 0.5, 0.35], ["H", 0.5, 0.8333, 0.35], ["H", 0.6667, 0.6667, 0.35], ["H", 0.6667, 0.1667, 0.35], ["H", 0.8333, 0.5, 0.35], ["H", 0.0, 0.8333, 0.35], ["H", 1.0, 0.3333, 0.35], ["Ga", 0.9995, 0.4999, 0.0007], ["Ga", 0.1681, 0.8325, 0.9997], ["Ga", 0.9979, 0.0003, 0.9992], ["Ga", 0.166, 0.3307, 0.9985], ["Ga", 0.3352, 0.6647, 0.0003], ["Ga", 0.3312, 0.1652, 0.0007], ["Ga", 0.4973, 0.4951, 0.9985], ["Ga", 0.6637, 0.8282, 0.0003], ["Ga", 0.4987, 0.9954, 0.001], ["Ga", 0.669, 0.3336, 0.0015], ["Ga", 0.8353, 0.665, 0.0019], ["Ga", 0.8346, 0.1683, 0.9992], ["N", 0.1683, 0.6662, 0.0139], ["N", 0.3326, 0.9996, 0.0139], ["N", 0.1643, 0.1646, 0.0141], ["N", 0.3326, 0.496, 0.0134], ["N", 0.5004, 0.8302, 0.0151], ["N", 0.5003, 0.3322, 0.0135], ["N", 0.6649, 0.6607, 0.0136], ["N", 0.8298, 0.9986, 0.0131], ["N", 0.6666, 0.1635, 0.0136], ["N", 0.8342, 0.499, 0.0158], ["N", 0.0032, 0.8372, 0.0137], ["N", 0.0013, 0.3331, 0.0136], ["Ga", 0.167, 0.6666, 0.0566], ["Ga", 0.3329, 0.9999, 0.0567], ["Ga", 0.166, 0.1666, 0.0565], ["Ga", 0.333, 0.4991, 0.0562], ["Ga", 0.5001, 0.8327, 0.0571], ["Ga", 0.5001, 0.3338, 0.0565], ["Ga", 0.6659, 0.6653, 0.0565], ["Ga", 0.8327, 1.0, 0.0562], ["Ga", 0.667, 0.1659, 0.0566], ["Ga", 0.8338, 0.5, 0.0575], ["Ga", 0.0012, 0.8348, 0.0565], ["Ga", 0.0007, 0.3334, 0.0564], ["N", 0.0, 0.5, 0.0708], ["N", 0.1667, 0.8333, 0.0708], ["N", 0.0, 0.0, 0.0708], ["N", 0.1667, 0.3333, 0.0708], ["N", 0.3333, 0.6667, 0.0708], ["N", 0.3333, 0.1667, 0.0708], ["N", 0.5, 0.5, 0.0708], ["N", 0.6667, 0.8333, 0.0708], ["N", 0.5, 0.0, 0.0708], ["N", 0.6667, 0.3333, 0.0708], ["N", 0.8333, 0.6667, 0.0708], ["N", 0.8333, 0.1667, 0.0708], ["Ga", 0.0, 0.5, 0.1136], ["Ga", 0.1667, 0.8333, 0.1136], ["Ga", 0.0, 0.0, 0.1136], ["Ga", 0.1667, 0.3333, 0.1136], ["Ga", 0.3333, 0.6667, 0.1136], ["Ga", 0.3333, 0.1667, 0.1136], ["Ga", 0.5, 0.5, 0.1136], ["Ga", 0.6667, 0.8333, 0.1136], ["Ga", 0.5, 0.0, 0.1136], ["Ga", 0.6667, 0.3333, 0.1136], ["Ga", 0.8333, 0.6667, 0.1136], ["Ga", 0.8333, 0.1667, 0.1136], ["N", 0.1667, 0.6667, 0.1276], ["N", 0.3333, 1.0, 0.1276], ["N", 0.1667, 0.1667, 0.1276], ["N", 0.3333, 0.5, 0.1276], ["N", 0.5, 0.8333, 0.1276], ["N", 0.5, 0.3333, 0.1276], ["N", 0.6667, 0.6667, 0.1276], ["N", 0.8333, 1.0, 0.1276], ["N", 0.6667, 0.1667, 0.1276], ["N", 0.8333, 0.5, 0.1276], ["N", 0.0, 0.8333, 0.1276], ["N", 1.0, 0.3333, 0.1276], ["Ga", 0.1667, 0.6667, 0.1704], ["Ga", 0.3333, 1.0, 0.1704], ["Ga", 0.1667, 0.1667, 0.1704], ["Ga", 0.3333, 0.5, 0.1704], ["Ga", 0.5, 0.8333, 0.1704], ["Ga", 0.5, 0.3333, 0.1704], ["Ga", 0.6667, 0.6667, 0.1704], ["Ga", 0.8333, 1.0, 0.1704], ["Ga", 0.6667, 0.1667, 0.1704], ["Ga", 0.8333, 0.5, 0.1704], ["Ga", 0.0, 0.8333, 0.1704], ["Ga", 1.0, 0.3333, 0.1704], ["N", 0.0, 0.5, 0.1844], ["N", 0.1667, 0.8333, 0.1844], ["N", 0.0, 0.0, 0.1844], ["N", 0.1667, 0.3333, 0.1844], ["N", 0.3333, 0.6667, 0.1844], ["N", 0.3333, 0.1667, 0.1844], ["N", 0.5, 0.5, 0.1844], ["N", 0.6667, 0.8333, 0.1844], ["N", 0.5, 0.0, 0.1844], ["N", 0.6667, 0.3333, 0.1844], ["N", 0.8333, 0.6667, 0.1844], ["N", 0.8333, 0.1667, 0.1844], ["Ga", 0.0, 0.5, 0.2272], ["Ga", 0.1667, 0.8333, 0.2272], ["Ga", 0.0, 0.0, 0.2272], ["Ga", 0.1667, 0.3333, 0.2272], ["Ga", 0.3333, 0.6667, 0.2272], ["Ga", 0.3333, 0.1667, 0.2272], ["Ga", 0.5, 0.5, 0.2272], ["Ga", 0.6667, 0.8333, 0.2272], ["Ga", 0.5, 0.0, 0.2272], ["Ga", 0.6667, 0.3333, 0.2272], ["Ga", 0.8333, 0.6667, 0.2272], ["Ga", 0.8333, 0.1667, 0.2272], ["N", 0.1667, 0.6667, 0.2412], ["N", 0.3333, 1.0, 0.2412], ["N", 0.1667, 0.1667, 0.2412], ["N", 0.3333, 0.5, 0.2412], ["N", 0.5, 0.8333, 0.2412], ["N", 0.5, 0.3333, 0.2412], ["N", 0.6667, 0.6667, 0.2412], ["N", 0.8333, 1.0, 0.2412], ["N", 0.6667, 0.1667, 0.2412], ["N", 0.8333, 0.5, 0.2412], ["N", 0.0, 0.8333, 0.2412], ["N", 1.0, 0.3333, 0.2412], ["H", 0.3333, 1.0, 0.2635], ["H", 0.1667, 0.1667, 0.2635], ["H", 0.3333, 0.5, 0.2635], ["H", 0.5, 0.8333, 0.2635], ["H", 0.6667, 0.6667, 0.2635], ["H", 0.6667, 0.1667, 0.2635], ["H", 0.8333, 0.5, 0.2635], ["H", 0.0, 0.8333, 0.2635], ["H", 1.0, 0.3333, 0.2635], ["Ta", 0.7385, 0.4123, 0.8358], ["O", 0.7745, 0.617, 0.6491], ["O", 0.7821, 0.2957, 0.809], ["O", 0.1658, 0.8228, 0.6531], ["O", 0.6799, 0.2282, 0.9096], ["Ta", 0.768, 0.2282, 0.6883], ["O", 0.4397, 0.2563, 0.9063], ["O", 0.9223, 0.4844, 0.8489], ["O", 0.8645, 0.2048, 0.958], ["Ta", 0.3015, 0.5048, 0.6783], ["O", 0.9769, 0.0221, 0.9594], ["O", 0.864, 0.5619, 0.7566], ["O", 0.8019, 0.138, 0.6523], ["O", 0.4667, 0.4788, 0.9566], ["O", 0.2528, 0.4242, 0.809], ["O", 0.4689, 0.9567, 0.9622], ["O", 0.6317, 0.9249, 0.7035], ["O", 0.7032, 0.5086, 0.8051], ["O", 0.4686, 0.7226, 0.8123], ["O", 0.8398, 0.887, 0.7081], ["O", 0.9929, 0.2061, 0.7985], ["Ti", 0.4945, 0.8436, 0.6734], ["O", 0.7171, 0.3318, 0.6554], ["O", 0.1745, 0.8089, 0.9587], ["Ta", 0.2998, 0.0306, 0.8185], ["O", 0.7134, 0.537, 0.863], ["O", 0.6971, 0.3377, 0.9622], ["O", 0.6393, 0.7837, 0.9612], ["O", 0.8504, 0.0593, 0.9047], ["O", 0.7669, 0.8431, 0.8631], ["Ta", 0.7709, 0.018, 0.8656], ["Ta", 0.3311, 0.2992, 0.9318], ["Ta", 0.8106, 0.5245, 0.6782], ["O", 0.3941, 0.1773, 0.7171], ["Ta", 0.6946, 0.849, 0.7363], ["O", 0.156, 0.8495, 0.8162], ["Ti", 0.548, 0.9135, 0.7984], ["O", 0.1685, 0.3823, 0.652], ["O", 0.9463, 0.1524, 0.8523], ["Ta", 0.8063, 0.7106, 0.8812], ["O", 0.9838, 0.5037, 0.9607], ["Ta", 0.0735, 0.6688, 0.8384], ["O", 0.6192, 0.0856, 0.7714], ["Ta", 0.1766, 0.4995, 0.8942], ["O", 0.157, 0.1895, 0.9115], ["O", 0.7148, 0.0161, 0.8187], ["Ta", 0.8177, 0.1822, 0.7843], ["O", 0.243, 0.5698, 0.7594], ["Ta", 0.4803, 0.1202, 0.7462], ["O", 0.1927, 0.6401, 0.8619], ["Ta", 0.0168, 0.5379, 0.7597], ["O", 0.4858, 0.499, 0.7733], ["Ta", 0.6693, 0.5119, 0.7652], ["O", 0.2009, 0.1434, 0.8257], ["O", 0.6286, 0.4463, 0.6977], ["O", 0.502, 0.7786, 0.7584], ["O", 0.5092, 0.9827, 0.6522], ["Ta", 0.8234, 0.3429, 0.9353], ["Ta", 0.5164, 0.6603, 0.9341], ["O", 0.1618, 0.3074, 0.9583], ["Ta", 0.3324, 0.7347, 0.7301], ["O", 0.9584, 0.6827, 0.6957], ["O", 0.1691, 0.3863, 0.8626], ["Ta", 0.3793, 0.5738, 0.7864], ["Ta", 0.5052, 0.1315, 0.8872], ["O", 0.6728, 0.8528, 0.6533], ["O", 0.95, 0.7766, 0.9102], ["O", 0.979, 0.0126, 0.6532], ["O", 0.8675, 0.4052, 0.7033], ["O", 0.3825, 0.9205, 0.7442], ["O", 0.8756, 0.675, 0.9632], ["O", 0.3145, 0.3702, 0.7034], ["O", 0.3272, 0.1832, 0.9607], ["O", 0.6006, 0.3296, 0.755], ["O", 0.4559, 0.4747, 0.6568], ["O", 0.9233, 0.3362, 0.7582], ["O", 0.7858, 0.9927, 0.762], ["O", 0.3566, 0.0606, 0.8573], ["O", 0.704, 0.69, 0.7484], ["O", 0.3289, 0.8197, 0.6931], ["O", 0.991, 0.5467, 0.6545], ["O", 0.3548, 0.6706, 0.9602], ["Ta", 0.9975, 0.6701, 0.9365], ["O", 0.6132, 0.0348, 0.8728], ["O", 0.8746, 0.5086, 0.913], ["Ta", 0.1192, 0.2546, 0.8298], ["O", 0.4421, 0.6702, 0.7064], ["O", 0.43, 0.9533, 0.8141], ["O", 0.1697, 0.6571, 0.917], ["O", 0.8811, 0.1543, 0.7019], ["Ta", 0.996, 0.1591, 0.9338], ["Ta", 0.8344, 0.9933, 0.6763], ["O", 0.617, 0.1544, 0.7132], ["O", 0.1825, 0.56, 0.6967], ["O", 0.3798, 0.9691, 0.9086], ["Ta", 0.3488, 0.8242, 0.9354], ["O", 0.0585, 0.5888, 0.7987], ["O", 0.3274, 0.4903, 0.9124], ["O", 0.0155, 0.3574, 0.9129], ["O", 0.9667, 0.7372, 0.8558], ["O", 0.6509, 0.658, 0.9089], ["O", 0.3758, 0.6741, 0.6509], ["Ta", 0.4367, 0.316, 0.6872], ["O", 0.1336, 0.6894, 0.7347], ["Ti", 0.1201, 0.6965, 0.6808], ["O", 0.4668, 0.7767, 0.9122], ["O", 0.3779, 0.1171, 0.7815], ["O", 0.3741, 0.1969, 0.6552], ["O", 0.5969, 0.2612, 0.8535]]}, "definitions": "The barrier for holes is the channel's valence edge less the insulator's, and that for electrons is the insulator's conduction edge less the channel's. By our own rule, the glass's valence edge passes over one filled level for every 20 anions, which in oxides usually puts it 0.2 to 0.7 eV under the highest, and with nitrogen can put it further. Its conduction edge passes over up to as many empty levels that are spread over fewer than ten atoms.", "run_times": ["r²SCAN and HSE06 on the channel's crystal (4 atoms): 11 s on 16 vCPUs (Intel Xeon).", "melt, quench and vibrations of the glass with PET-MAD, 6 runs (100 atoms): 1,506 to 2,053 s each on 4 vCPUs (AMD EPYC).", "r²SCAN relaxation of the glass in the DFT code, 6 runs (100 atoms): 267 to 587 s each on 16 vCPUs (AMD EPYC, Intel Xeon).", "levels of the glass in the DFT code, once with HSE06 and twice with dielectric-dependent PBE0, 6 runs (100 atoms): 223 to 721 s each on 16 vCPUs (AMD EPYC, Intel Xeon).", "melt and quench of the insulator on the channel with PET-MAD, 10 runs (277 atoms): 678 to 1,717 s each on 16 vCPUs (AMD EPYC, Intel Xeon).", "r²SCAN relaxation of the stack in the DFT code, 10 runs (367 atoms): 344 to 980 s each on 16 vCPUs (AMD EPYC, Intel Xeon)."]}